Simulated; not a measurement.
{"series": "Ti(CH3CH(CH2)O)(CH3CH(CH3)O)*, on the clean faces of conductors", "what_changes": "the face", "about": "These values are gathered from the members' own records, and the series may have further members that aren't given here. A pair of members is compared in the methods that have both. The methods disagree on it if two put it in opposite orders, each by more than any stated margin, and it's otherwise too close to tell if one is within that margin. Signs are counted likewise. A percentage is null where the mean size is within the margin. Agreement between methods doesn't show that they're right.", "quantities": [{"quantity": "the energy of Ti(solid) + 6 CH4(g) + 2 H2O(g) → Ti(CH3CH(CH2)O)(CH3CH(CH3)O)* + 7.5 H2(g), in eV", "methods_and_checks": ["Plane-wave PAW DFT. rev-vdW-DF2 made the structures and vibrations, from starts that learned potentials proposed, and r²SCAN+rVV10, optB88-vdW and RPBE are single points on those structures. optB88-vdW is close kin to rev-vdW-DF2, so their agreement shows little, and RPBE has no dispersion, so it binds large fragments too weakly. A star marks what is adsorbed. Each fragment is alone in its cell on a clean face, where a film that grows is crowded and rough. Energies are electronic, with no zero-point energy unless they say so. Against 9 binding energies of H, O and small molecules on Ru, Rh and Ir, derived from measurements, the mean absolute error was 0.33 eV (29% of the mean size) in rev-vdW-DF2, 0.49 (43%) in r²SCAN+rVV10, 0.33 (29%) in optB88-vdW and 0.29 (25%) in RPBE. In rev-vdW-DF2, all of them were too strong. RPBE's error is mostly that of NH₃ and two alkanes, which it binds too weakly or not at all. In rev-vdW-DF2, 7 differences between them of over 0.2 eV (0.61 on average) were 25% off, and 100% had the right sign. So rev-vdW-DF2 missed our pass mark (0.2 eV and 25%, with differences under 50% off and 85% right in sign). Trends between faces are barely tested. No measured case had a halogen, a precursor or a large ligand, or was on Mo or a compound. In all 26 whole reactions that were checked against tabulated enthalpies (of metal halides, carbonyls and RuO₄), all four methods put the way from the gaseous precursor to the film too far uphill, by a mean 1.6 to 1.9 eV a molecule (47% to 57% of the mean size). Their spread doesn't show this error, and how it's shared among the steps is unknown."], "members": [{"member": "C54-TiSi₂(131)", "rev-vdW-DF2": -0.46, "r²SCAN+rVV10": -0.24, "optB88-vdW": -0.75, "RPBE": 2.17}, {"member": "Ti₅Si₃(0001)", "note": "It has no spin in r²SCAN+rVV10, which would make the slab a stronger magnet. Its energy includes rev-vdW-DF2's change with spin less the clean slab's, of -0.04 eV. It had the program's warning on its electronic state: unconfirmed state.", "rev-vdW-DF2": -0.67, "r²SCAN+rVV10": -0.43, "optB88-vdW": -0.84, "RPBE": 2.29}], "agreement": {"margin": 0.05, "all methods but RPBE": {"on_each_member's_sign": {"agree": 2, "disagree": 0}, "on_each_pair's_order": {"agree": 1, "disagree": 0}}, "all methods": {"on_each_member's_sign": {"agree": 0, "disagree": 2}, "on_each_pair's_order": {"agree": 0, "disagree": 1}}, "r²SCAN+rVV10 against rev-vdW-DF2": {"on_each_member's_sign": {"agree": 2, "disagree": 0}, "on_each_pair's_order": {"agree": 1, "disagree": 0}, "mean_difference": 0.23, "mean_absolute_difference_as_percent_of_the_mean_size": 40.7, "mean_absolute_difference_in_changes_between_members_as_percent_of_their_mean_size": 9.5}, "optB88-vdW against rev-vdW-DF2": {"on_each_member's_sign": {"agree": 2, "disagree": 0}, "on_each_pair's_order": {"agree": 1, "disagree": 0}, "mean_difference": -0.23, "mean_absolute_difference_as_percent_of_the_mean_size": 40.7, "mean_absolute_difference_in_changes_between_members_as_percent_of_their_mean_size": 57.1}, "RPBE against rev-vdW-DF2": {"on_each_member's_sign": {"agree": 0, "disagree": 2}, "on_each_pair's_order": {"agree": 0, "disagree": 1}, "mean_difference": 2.79, "mean_absolute_difference_as_percent_of_the_mean_size": 494.7, "mean_absolute_difference_in_changes_between_members_as_percent_of_their_mean_size": 157.1}}}]}